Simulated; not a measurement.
{"material": "amorphous Ta₁O₁.₅₂N₀.₆₅ on Si₃Ge", "family": "amorphous insulators on silicon, germanium and other cubic channels", "design": {"channel": "Si3Ge", "host": "Ta", "guest": null, "share": 0.4, "nitrogen": 0.3}, "what": "one periodic stack of amorphous Ta₁O₁.₅₂N₀.₆₅ and Si₃Ge(001), with two interfaces", "formula": "Ta36Ge24N28O64Si64", "method": "A stack is periodic, with two abrupt interfaces on Si₃Ge(001), and has no native oxide, interlayer, hydrogen or fixed charge. The insulator has just enough extra anions to take the electrons of the faces' cut bonds. The channel is an unstrained, ordered cell of eight atoms, and not a random alloy. The insulator was melted and quenched between the faces by the learned potential PET-MAD, with every mass set to 25 u, under restraints that keep the channel whole, its back bonds free of anions, the anions apart and the film unpolarised. Then r²SCAN relaxed it for up to about eight steps at one k-point, with the channel's inner planes held, and lined up the two sides by the potentials at their atoms. The insulator's edges are medians over 6 cells of the glass alone, which PET-MAD quenched and r²SCAN relaxed. They are from PBE0 with 1/ε∞ of exact exchange, in one snapshot of PET-MAD's zero-point and 300 K vibrations. The channel's edges are HSE06's at r²SCAN's lattice, with the valence edge raised as spin–orbit coupling raises r²SCAN's. The code is our DFT code, but for the channel's lattice and spin–orbit shift and the glass's ε∞, which are VASP's.", "check_against_measurements": {"summary": "This method failed its check, against internal photoemission from one group on 12 channels and photoemission from seven groups on silicon. Between channels, a change in the insulator's conduction edge over the channel's valence edge was 0.68 eV off (root mean square), where 0.5 was allowed and predicting no change gives 0.70. A change of insulator was 0.69 eV off for electrons, against 0.64, and 0.87 for holes, against 0.92. Without silica, both were about twice as far off as predicting no change. Against internal photoemission, the conduction edges of insulators other than silica lay 0.5 eV too low on silicon, on average, and 0.5 eV too high on germanium. Barriers for holes were 0.7 eV too high on average, and Al₂O₃'s and HfO₂'s on silicon 0.9 to 2.3 eV too high. Nine of the alloy channels weren't compared, SiGe among them. The channel's gap, which the barrier for electrons subtracts, is unchecked, as are the density, the permittivity and the bonds.", "properties": {}}, "caveats": ["The potential feels no long-range field, and it sets where the ions near the interface end up, and so the interface's dipole. Melting eight pairs again in r²SCAN moved their mean barriers by up to 0.7 eV, and the standard errors leave that out.", "A stack has a gap if r²SCAN gives it over 0.3 eV at its one k-point. The others are averaged in, and the mean is unsound if they are the majority.", "By our own rule, a cell is partly crystallised if its cations' strongest Bragg peak is over half a perfect crystal's. Glassy ones have 0.15 to 0.4 of it, and some lie between.", "The hybrid's gaps of these glasses can miss those of real films by about 2 eV either way. Silica's is 9.9 eV against a measured 8.9 (Afanas'ev and Stesmans, 2000)."], "against_photoemission": "This very pair wasn't compared. In the check's Ta₂O₅ on Si, the barrier for holes is 0.53 eV above one group's measured value. Nitrogen moves the valence edge, and this design may miss by another amount.", "this_stack": {"electron_barrier_ev": 0.053, "hole_barrier_ev": 2.843, "r2scan_gap_at_one_k_point_ev": 0.43}, "mean_of_all_stacks": {"electron_barrier_ev": 0.237, "hole_barrier_ev": 2.66, "percent_with_a_gap": 80.0}, "partly_crystallised": false, "strongest_bragg_peak_of_the_cations": 0.356, "mean_atom_of_the_channel_faces": {"bonds_to_insulator_anions": 2.062, "bonds_to_insulator_cations": 0.0, "bonds_along_the_face": 0.0, "share_with_under_four_bonds": 0.0}, "largest_force_left_ev_angstrom": 0.092, "quench_ps": 13.8, "structure_from_learned_potential": {"lattice_angstrom": [[10.99, 0.0, 0.0], [0.0, 10.99, 0.0], [0.0, 0.0, 32.274]], "sites_fractional": [["Si", 0.9855, 0.9839, 0.4243], ["Si", 0.2732, 0.2767, 0.425], ["Si", 0.9689, 0.4883, 0.4299], ["Si", 0.2696, 0.7562, 0.4317], ["Si", 0.4636, 0.9728, 0.4251], ["Si", 0.7835, 0.273, 0.4258], ["Si", 0.4772, 0.4776, 0.4297], ["Si", 0.7708, 0.7895, 0.4255], ["Ge", 0.1182, 0.3811, 0.3867], ["Si", 0.3696, 0.1253, 0.3836], ["Ge", 0.1264, 0.8632, 0.3866], ["Si", 0.3772, 0.622, 0.386], ["Ge", 0.6228, 0.3701, 0.387], ["Si", 0.8861, 0.1325, 0.3826], ["Ge", 0.6199, 0.8797, 0.3832], ["Si", 0.8721, 0.6327, 0.3861], ["Si", 0.0057, 0.2535, 0.3401], ["Ge", 0.2453, 0.9974, 0.3413], ["Si", 0.9996, 0.7465, 0.3415], ["Ge", 0.249, 0.5032, 0.3417], ["Si", 0.5001, 0.2469, 0.3417], ["Ge", 0.7514, 0.0073, 0.3409], ["Si", 0.4992, 0.7466, 0.3415], ["Ge", 0.7477, 0.502, 0.3427], ["Si", 0.1236, 0.1264, 0.298], ["Si", 0.3764, 0.3736, 0.298], ["Si", 0.1236, 0.6264, 0.298], ["Si", 0.3764, 0.8736, 0.298], ["Si", 0.6236, 0.1264, 0.298], ["Si", 0.8764, 0.3736, 0.298], ["Si", 0.6236, 0.6264, 0.298], ["Si", 0.8764, 0.8736, 0.298], ["Si", 0.9986, 0.0014, 0.2563], ["Si", 0.2514, 0.2486, 0.2563], ["Si", 0.9986, 0.5014, 0.2563], ["Si", 0.2514, 0.7486, 0.2563], ["Si", 0.4986, 0.0014, 0.2563], ["Si", 0.7514, 0.2486, 0.2563], ["Si", 0.4986, 0.5014, 0.2563], ["Si", 0.7514, 0.7486, 0.2563], ["Ge", 0.1236, 0.3736, 0.2138], ["Si", 0.3764, 0.1264, 0.2138], ["Ge", 0.1236, 0.8736, 0.2138], ["Si", 0.3764, 0.6264, 0.2138], ["Ge", 0.6236, 0.3736, 0.2138], ["Si", 0.8764, 0.1264, 0.2138], ["Ge", 0.6236, 0.8736, 0.2138], ["Si", 0.8764, 0.6264, 0.2138], ["Si", 0.9986, 0.2486, 0.1703], ["Ge", 0.2514, 0.0014, 0.1703], ["Si", 0.9986, 0.7486, 0.1703], ["Ge", 0.2514, 0.5014, 0.1703], ["Si", 0.4986, 0.2486, 0.1703], ["Ge", 0.7514, 0.0014, 0.1703], ["Si", 0.4986, 0.7486, 0.1703], ["Ge", 0.7514, 0.5014, 0.1703], ["Si", 0.1236, 0.1264, 0.1277], ["Si", 0.3764, 0.3736, 0.1277], ["Si", 0.1236, 0.6264, 0.1277], ["Si", 0.3764, 0.8736, 0.1277], ["Si", 0.6236, 0.1264, 0.1277], ["Si", 0.8764, 0.3736, 0.1277], ["Si", 0.6236, 0.6264, 0.1277], ["Si", 0.8764, 0.8736, 0.1277], ["Si", 0.9975, 0.0019, 0.0851], ["Si", 0.2482, 0.2568, 0.0841], ["Si", 0.9981, 0.5029, 0.0839], ["Si", 0.2496, 0.7532, 0.0867], ["Si", 0.497, 0.9991, 0.0854], ["Si", 0.7595, 0.2453, 0.0855], ["Si", 0.4969, 0.4999, 0.0852], ["Si", 0.7552, 0.7478, 0.0873], ["Ge", 0.1161, 0.3762, 0.0376], ["Si", 0.3786, 0.1322, 0.0434], ["Ge", 0.127, 0.8804, 0.0435], ["Si", 0.363, 0.6243, 0.0444], ["Ge", 0.6343, 0.3724, 0.0453], ["Si", 0.8833, 0.1262, 0.039], ["Ge", 0.619, 0.8567, 0.0457], ["Si", 0.88, 0.6386, 0.0414], ["Si", 0.0008, 0.1736, 0.9782], ["Ge", 0.2375, 0.0253, 0.9992], ["Si", 0.0199, 0.7506, 0.998], ["Ge", 0.2186, 0.5388, 0.9924], ["Si", 0.5288, 0.231, 0.0035], ["Ge", 0.7229, 0.0068, 0.0034], ["Si", 0.5173, 0.7074, 0.0034], ["Ge", 0.7363, 0.5211, 0.9994], ["O", 0.8075, 0.4812, 0.9508], ["N", 0.6327, 0.9088, 0.628], ["N", 0.4166, 0.4686, 0.7043], ["O", 0.2172, 0.6902, 0.4733], ["Ta", 0.547, 0.9144, 0.5786], ["O", 0.6893, 0.5287, 0.6848], ["N", 0.2007, 0.6811, 0.5639], ["O", 0.0365, 0.0166, 0.5519], ["Ta", 0.1246, 0.9822, 0.7686], ["O", 0.5179, 0.0386, 0.4673], ["N", 0.0373, 0.2962, 0.8723], ["O", 0.475, 0.2224, 0.8343], ["N", 0.9633, 0.8223, 0.9546], ["O", 0.2676, 0.4619, 0.5192], ["Ta", 0.3208, 0.159, 0.8066], ["O", 0.3375, 0.2361, 0.6571], ["O", 0.9475, 0.0537, 0.6591], ["Ta", 0.5086, 0.8687, 0.6657], ["Ta", 0.0196, 0.3904, 0.6039], ["Ta", 0.9136, 0.4054, 0.9122], ["Ta", 0.8774, 0.4181, 0.5142], ["N", 0.211, 0.6817, 0.6783], ["Ta", 0.5588, 0.052, 0.8564], ["O", 0.5239, 0.7018, 0.6745], ["Ta", 0.0934, 0.1362, 0.5127], ["O", 0.1436, 0.1569, 0.9879], ["O", 0.2168, 0.0637, 0.6198], ["N", 0.8798, 0.7835, 0.8811], ["O", 0.1375, 0.8612, 0.8083], ["N", 0.3768, 0.9965, 0.8441], ["O", 0.9713, 0.3017, 0.9556], ["O", 0.4016, 0.0037, 0.6847], ["N", 0.2861, 0.034, 0.7609], ["Ta", 0.5221, 0.529, 0.6629], ["O", 0.6075, 0.0539, 0.7939], ["Ta", 0.6183, 0.1343, 0.5008], ["O", 0.5144, 0.034, 0.9132], ["O", 0.8125, 0.6113, 0.8201], ["O", 0.6521, 0.0267, 0.5432], ["Ta", 0.0372, 0.7055, 0.9124], ["O", 0.6172, 0.122, 0.9893], ["N", 0.9371, 0.6437, 0.6814], ["Ta", 0.3104, 0.135, 0.7052], ["O", 0.5951, 0.6816, 0.8459], ["O", 0.7386, 0.9518, 0.9497], ["Ta", 0.2558, 0.7421, 0.615], ["O", 0.1546, 0.7876, 0.8829], ["N", 0.0297, 0.2207, 0.5992], ["N", 0.862, 0.3877, 0.4498], ["O", 0.6673, 0.3951, 0.8022], ["O", 0.7896, 0.5736, 0.5131], ["O", 0.2703, 0.5449, 0.8575], ["N", 0.7541, 0.3409, 0.5449], ["Ta", 0.3372, 0.1804, 0.5983], ["Ta", 0.1341, 0.4346, 0.8487], ["N", 0.5604, 0.5317, 0.5488], ["Ta", 0.052, 0.0529, 0.6102], ["O", 0.8514, 0.4758, 0.7473], ["O", 0.9898, 0.0979, 0.7694], ["O", 0.0534, 0.0394, 0.4653], ["Ta", 0.1518, 0.5834, 0.5189], ["Ta", 0.5882, 0.3784, 0.5659], ["O", 0.5844, 0.7818, 0.5424], ["N", 0.246, 0.3285, 0.8115], ["N", 0.0233, 0.5311, 0.8953], ["O", 0.6674, 0.1843, 0.8727], ["Ta", 0.2561, 0.5133, 0.6774], ["O", 0.1966, 0.456, 0.7316], ["O", 0.9228, 0.3056, 0.6977], ["O", 0.3684, 0.8676, 0.4418], ["Ta", 0.6332, 0.6412, 0.5089], ["O", 0.9594, 0.0686, 0.9458], ["Ta", 0.336, 0.4049, 0.7624], ["N", 0.4019, 0.844, 0.6119], ["Ta", 0.4357, 0.605, 0.845], ["Ta", 0.8778, 0.938, 0.9183], ["O", 0.1343, 0.1397, 0.7053], ["Ta", 0.7018, 0.972, 0.7568], ["Ta", 0.6124, 0.339, 0.8526], ["O", 0.7856, 0.3962, 0.8706], ["O", 0.1521, 0.4311, 0.6394], ["O", 0.3638, 0.7362, 0.8085], ["N", 0.588, 0.5862, 0.9781], ["O", 0.3878, 0.7633, 0.8861], ["O", 0.7935, 0.0827, 0.7257], ["O", 0.4799, 0.8044, 0.9674], ["N", 0.1033, 0.8426, 0.628], ["N", 0.379, 0.369, 0.4493], ["N", 0.2788, 0.9638, 0.9493], ["Ta", 0.4134, 0.8998, 0.9259], ["O", 0.9108, 0.0473, 0.8659], ["O", 0.4978, 0.3086, 0.9613], ["Ta", 0.9533, 0.1478, 0.7085], ["O", 0.6608, 0.9143, 0.859], ["O", 0.461, 0.0777, 0.5865], ["O", 0.5995, 0.8981, 0.7204], ["O", 0.7836, 0.8533, 0.7887], ["N", 0.52, 0.2674, 0.5159], ["O", 0.875, 0.8913, 0.4375], ["Ta", 0.2835, 0.8453, 0.8425], ["Ta", 0.7521, 0.7629, 0.8405], ["N", 0.019, 0.4765, 0.5514], ["N", 0.3288, 0.5111, 0.9512], ["O", 0.367, 0.5729, 0.6317], ["O", 0.9871, 0.2598, 0.5097], ["O", 0.5431, 0.5616, 0.4652], ["N", 0.3806, 0.2399, 0.7492], ["O", 0.8772, 0.4344, 0.6317], ["O", 0.6993, 0.7552, 0.4669], ["O", 0.8819, 0.2728, 0.8063], ["O", 0.2233, 0.2193, 0.4702], ["Ta", 0.4858, 0.4715, 0.943], ["O", 0.4389, 0.5052, 0.7969], ["Ta", 0.0597, 0.7684, 0.6794], ["Ta", 0.8436, 0.4474, 0.8026], ["Ta", 0.8538, 0.496, 0.6874], ["O", 0.152, 0.1041, 0.8236], ["O", 0.0233, 0.4819, 0.8094], ["O", 0.3968, 0.3327, 0.5755], ["O", 0.5758, 0.4049, 0.6256], ["Ta", 0.9879, 0.1678, 0.8357], ["N", 0.2486, 0.1821, 0.5434], ["Ta", 0.344, 0.308, 0.5119], ["N", 0.5169, 0.4636, 0.8817], ["N", 0.1093, 0.6509, 0.9697], ["O", 0.0226, 0.5406, 0.4739], ["O", 0.0635, 0.8877, 0.7237], ["O", 0.74, 0.1789, 0.4632]]}, "structure_after_r2scan": {"lattice_angstrom": [[10.99, 0.0, 0.0], [0.0, 10.99, 0.0], [0.0, 0.0, 32.274]], "sites_fractional": [["Si", 0.9822, 0.9805, 0.4231], ["Si", 0.2704, 0.2732, 0.4242], ["Si", 0.9683, 0.4871, 0.4288], ["Si", 0.2687, 0.7547, 0.4305], ["Si", 0.4598, 0.9721, 0.4245], ["Si", 0.7831, 0.27, 0.4251], ["Si", 0.475, 0.4751, 0.4294], ["Si", 0.7692, 0.787, 0.4253], ["Ge", 0.1169, 0.3797, 0.3867], ["Si", 0.3679, 0.1243, 0.3833], ["Ge", 0.1241, 0.8609, 0.3862], ["Si", 0.3768, 0.6205, 0.3861], ["Ge", 0.6215, 0.3677, 0.3875], ["Si", 0.8855, 0.1309, 0.3821], ["Ge", 0.6176, 0.8784, 0.3838], ["Si", 0.8712, 0.6321, 0.3861], ["Si", 0.0048, 0.2524, 0.3396], ["Ge", 0.2445, 0.9959, 0.3408], ["Si", 0.9979, 0.7449, 0.3407], ["Ge", 0.2487, 0.5023, 0.3413], ["Si", 0.4991, 0.2459, 0.3413], ["Ge", 0.75, 0.0057, 0.3407], ["Si", 0.4981, 0.7456, 0.3411], ["Ge", 0.7473, 0.5006, 0.3425], ["Si", 0.1236, 0.1264, 0.298], ["Si", 0.3764, 0.3736, 0.298], ["Si", 0.1236, 0.6264, 0.298], ["Si", 0.3764, 0.8736, 0.298], ["Si", 0.6236, 0.1264, 0.298], ["Si", 0.8764, 0.3736, 0.298], ["Si", 0.6236, 0.6264, 0.298], ["Si", 0.8764, 0.8736, 0.298], ["Si", 0.9986, 0.0014, 0.2563], ["Si", 0.2514, 0.2486, 0.2563], ["Si", 0.9986, 0.5014, 0.2563], ["Si", 0.2514, 0.7486, 0.2563], ["Si", 0.4986, 0.0014, 0.2563], ["Si", 0.7514, 0.2486, 0.2563], ["Si", 0.4986, 0.5014, 0.2563], ["Si", 0.7514, 0.7486, 0.2563], ["Ge", 0.1236, 0.3736, 0.2138], ["Si", 0.3764, 0.1264, 0.2138], ["Ge", 0.1236, 0.8736, 0.2138], ["Si", 0.3764, 0.6264, 0.2138], ["Ge", 0.6236, 0.3736, 0.2138], ["Si", 0.8764, 0.1264, 0.2138], ["Ge", 0.6236, 0.8736, 0.2138], ["Si", 0.8764, 0.6264, 0.2138], ["Si", 0.9986, 0.2486, 0.1703], ["Ge", 0.2514, 0.0014, 0.1703], ["Si", 0.9986, 0.7486, 0.1703], ["Ge", 0.2514, 0.5014, 0.1703], ["Si", 0.4986, 0.2486, 0.1703], ["Ge", 0.7514, 0.0014, 0.1703], ["Si", 0.4986, 0.7486, 0.1703], ["Ge", 0.7514, 0.5014, 0.1703], ["Si", 0.1236, 0.1264, 0.1277], ["Si", 0.3764, 0.3736, 0.1277], ["Si", 0.1236, 0.6264, 0.1277], ["Si", 0.3764, 0.8736, 0.1277], ["Si", 0.6236, 0.1264, 0.1277], ["Si", 0.8764, 0.3736, 0.1277], ["Si", 0.6236, 0.6264, 0.1277], ["Si", 0.8764, 0.8736, 0.1277], ["Si", 0.9985, 0.0001, 0.0855], ["Si", 0.2453, 0.2581, 0.0836], ["Si", 0.0009, 0.5001, 0.0839], ["Si", 0.2506, 0.7525, 0.0867], ["Si", 0.497, 0.9974, 0.0855], ["Si", 0.7594, 0.2449, 0.0856], ["Si", 0.4958, 0.5016, 0.0852], ["Si", 0.7537, 0.7483, 0.0871], ["Ge", 0.1011, 0.3624, 0.0358], ["Si", 0.3764, 0.1292, 0.044], ["Ge", 0.1254, 0.8763, 0.0432], ["Si", 0.3618, 0.625, 0.0432], ["Ge", 0.6309, 0.3703, 0.0458], ["Si", 0.8825, 0.1221, 0.0397], ["Ge", 0.6148, 0.8532, 0.0448], ["Si", 0.8789, 0.635, 0.0423], ["Si", 0.0007, 0.1675, 0.9803], ["Ge", 0.2387, 0.019, 0.9997], ["Si", 0.0176, 0.7434, 0.9986], ["Ge", 0.2148, 0.5302, 0.9953], ["Si", 0.5281, 0.2252, 0.0049], ["Ge", 0.7231, 0.0032, 0.0051], ["Si", 0.5145, 0.7064, 0.0015], ["Ge", 0.735, 0.5178, 0.0008], ["O", 0.8085, 0.4784, 0.9511], ["N", 0.63, 0.9056, 0.6265], ["N", 0.4159, 0.4633, 0.7032], ["O", 0.2179, 0.6871, 0.4727], ["Ta", 0.5446, 0.9131, 0.5771], ["O", 0.6868, 0.5235, 0.6834], ["N", 0.1972, 0.678, 0.5633], ["O", 0.0354, 0.0127, 0.5511], ["Ta", 0.127, 0.9768, 0.7672], ["O", 0.5135, 0.0375, 0.4674], ["N", 0.0398, 0.286, 0.8712], ["O", 0.4681, 0.2093, 0.8357], ["N", 0.9605, 0.8137, 0.9548], ["O", 0.2664, 0.4611, 0.5195], ["Ta", 0.3189, 0.1616, 0.805], ["O", 0.3241, 0.2328, 0.657], ["O", 0.9451, 0.0456, 0.6583], ["Ta", 0.5093, 0.863, 0.6645], ["Ta", 0.0129, 0.3859, 0.6028], ["Ta", 0.9081, 0.3973, 0.9129], ["Ta", 0.8759, 0.4145, 0.5127], ["N", 0.2094, 0.6769, 0.6768], ["Ta", 0.5565, 0.0406, 0.8582], ["O", 0.5236, 0.6952, 0.6716], ["Ta", 0.0914, 0.1314, 0.5109], ["O", 0.1454, 0.1466, 0.9845], ["O", 0.2163, 0.0528, 0.619], ["N", 0.8775, 0.7718, 0.8819], ["O", 0.1386, 0.8515, 0.8053], ["N", 0.3779, 0.9731, 0.849], ["O", 0.9635, 0.289, 0.9538], ["O", 0.4053, 0.0018, 0.6838], ["N", 0.2896, 0.0277, 0.7607], ["Ta", 0.5213, 0.5211, 0.661], ["O", 0.6, 0.0396, 0.7946], ["Ta", 0.617, 0.1323, 0.4997], ["O", 0.5136, 0.0259, 0.9148], ["O", 0.8067, 0.5985, 0.8207], ["O", 0.6491, 0.0265, 0.5434], ["Ta", 0.035, 0.6951, 0.9129], ["O", 0.6232, 0.1229, 0.9899], ["N", 0.9376, 0.6308, 0.6809], ["Ta", 0.3099, 0.1282, 0.705], ["O", 0.5934, 0.6725, 0.849], ["O", 0.7382, 0.9461, 0.951], ["Ta", 0.2544, 0.7374, 0.6142], ["O", 0.1497, 0.7783, 0.8822], ["N", 0.0324, 0.2156, 0.6002], ["N", 0.8624, 0.3854, 0.449], ["O", 0.6629, 0.3838, 0.8024], ["O", 0.7869, 0.5689, 0.5131], ["O", 0.2691, 0.5289, 0.858], ["N", 0.7538, 0.3358, 0.5439], ["Ta", 0.3302, 0.1782, 0.5972], ["Ta", 0.1263, 0.4291, 0.8492], ["N", 0.5659, 0.5273, 0.5509], ["Ta", 0.0517, 0.0466, 0.6091], ["O", 0.8433, 0.4655, 0.7466], ["O", 0.9902, 0.09, 0.7694], ["O", 0.0527, 0.0336, 0.4642], ["Ta", 0.1496, 0.5811, 0.5173], ["Ta", 0.5873, 0.3713, 0.5656], ["O", 0.5784, 0.7786, 0.5418], ["N", 0.244, 0.322, 0.8088], ["N", 0.0219, 0.5209, 0.8945], ["O", 0.6624, 0.1754, 0.8732], ["Ta", 0.2523, 0.508, 0.6757], ["O", 0.1967, 0.4567, 0.7303], ["O", 0.9224, 0.2954, 0.6977], ["O", 0.3644, 0.8678, 0.4421], ["Ta", 0.6307, 0.6376, 0.5084], ["O", 0.9565, 0.0604, 0.9473], ["Ta", 0.3375, 0.4038, 0.7604], ["N", 0.4, 0.8396, 0.6118], ["Ta", 0.4338, 0.5959, 0.8473], ["Ta", 0.877, 0.9318, 0.9202], ["O", 0.1326, 0.1248, 0.7069], ["Ta", 0.6958, 0.9604, 0.7573], ["Ta", 0.6079, 0.3297, 0.8532], ["O", 0.7814, 0.385, 0.8711], ["O", 0.1435, 0.4329, 0.6378], ["O", 0.3626, 0.7203, 0.8077], ["N", 0.5869, 0.5809, 0.9789], ["O", 0.3782, 0.7406, 0.8853], ["O", 0.7939, 0.0691, 0.7269], ["O", 0.486, 0.7953, 0.9621], ["N", 0.0986, 0.835, 0.6279], ["N", 0.3751, 0.3663, 0.449], ["N", 0.2805, 0.9499, 0.9506], ["Ta", 0.4079, 0.8909, 0.9226], ["O", 0.9126, 0.039, 0.8659], ["O", 0.4921, 0.2997, 0.9624], ["Ta", 0.9492, 0.1363, 0.7082], ["O", 0.6617, 0.9056, 0.8606], ["O", 0.4538, 0.073, 0.5863], ["O", 0.5968, 0.8872, 0.7195], ["O", 0.7758, 0.8418, 0.7894], ["N", 0.5181, 0.266, 0.5146], ["O", 0.8716, 0.8902, 0.4381], ["Ta", 0.2798, 0.8288, 0.8412], ["Ta", 0.7504, 0.7521, 0.8416], ["N", 0.0166, 0.4714, 0.5506], ["N", 0.3312, 0.5067, 0.9541], ["O", 0.3637, 0.567, 0.6306], ["O", 0.9839, 0.2534, 0.5092], ["O", 0.5371, 0.5562, 0.4669], ["N", 0.3816, 0.2363, 0.7485], ["O", 0.8691, 0.4232, 0.6309], ["O", 0.6992, 0.7497, 0.4672], ["O", 0.8781, 0.2625, 0.8061], ["O", 0.2221, 0.2158, 0.4699], ["Ta", 0.485, 0.4634, 0.9448], ["O", 0.4366, 0.4955, 0.7973], ["Ta", 0.0568, 0.761, 0.6789], ["Ta", 0.8373, 0.4365, 0.802], ["Ta", 0.8506, 0.4858, 0.6867], ["O", 0.1534, 0.0946, 0.8225], ["O", 0.0177, 0.4712, 0.8084], ["O", 0.3948, 0.3277, 0.5745], ["O", 0.5725, 0.3917, 0.6257], ["Ta", 0.9875, 0.1577, 0.8347], ["N", 0.2451, 0.1792, 0.5427], ["Ta", 0.3415, 0.3068, 0.5103], ["N", 0.5145, 0.4537, 0.8823], ["N", 0.1063, 0.6438, 0.9698], ["O", 0.0216, 0.5384, 0.4734], ["O", 0.0616, 0.8802, 0.7228], ["O", 0.7404, 0.1764, 0.4631]]}, "definitions": "The barrier for holes is the channel's valence edge less the insulator's, and that for electrons is the insulator's conduction edge less the channel's. By our own rule, the glass's valence edge passes over one filled level for every 20 anions, which in oxides usually puts it 0.2 to 0.7 eV under the highest, and with nitrogen can put it further. Its conduction edge passes over up to as many empty levels that are spread over fewer than ten atoms.", "run_times": ["r²SCAN and HSE06 on the channel's crystal in our DFT code (8 atoms): 120 s on 16 vCPUs (Intel Xeon).", "melt, quench and vibrations of the glass with PET-MAD, 6 runs (98 atoms): 1,614 to 2,679 s each on 4 vCPUs (AMD EPYC).", "r²SCAN relaxation of the glass in our DFT code, 6 runs (98 atoms): 198 to 735 s each on 16 vCPUs (AMD EPYC, Intel Xeon).", "levels of the glass in our DFT code, once with HSE06 and twice with dielectric-dependent PBE0, 6 runs (98 atoms): 195 to 745 s each on 16 vCPUs (AMD EPYC, Intel Xeon).", "melt and quench of the insulator on the channel with PET-MAD, 10 runs (216 atoms): 876 to 1,719 s each on 16 vCPUs (AMD EPYC).", "r²SCAN relaxation of the stack in our DFT code, 10 runs (216 atoms): 180 to 550 s each on 16 vCPUs (AMD EPYC, Intel Xeon)."]}